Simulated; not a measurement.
{"formula": "YHg2", "space_group": "P6/mmm", "property": "optical response and colour of a metal", "method": {"name": "r²SCAN", "program": "dft", "known_error": "In our tests on 21 metals, its reflectance near 633 nm missed the measured one by 4 percentage points in the median, but by 19 to 28 in copper, TiN and AuAl₂, and in an earlier test by 38 in VN."}, "notes": ["The spectrum is that of independent particles, without local fields or spin–orbit coupling. The free electrons' damping isn't calculated, but taken as 0.1 eV. The transitions between bands are smeared by 0.1 eV, and their lifetimes, which would smooth peaks and dips, are left out.", "A reflectance is a flat surface's at normal incidence, and the colour is that of its mirror reflection in daylight. They and ε are means over polarisations. The film is free-standing and has that mean ε, and the sunlight is AM1.5G. The sphere is far smaller than the wavelength, and a value for a range is a mean over photon energy. The dip is the lowest clear local minimum from 390 to 750 nm, and its place is only rough.", "These are the figures of the magnetic order that is given, and can change much with that order. The plasma energy and colour can be far off if the moments are false.", "The lowest plasmon is taken as the first energy at which ε₁ rises through zero with an ε₂ under 2, or under 5 if that zero is sharp. The strongest peak of energy loss can lie far higher."], "caution": "The crystal's structure or ground state is in some doubt; see the notes after the results.", "structure": {"cell": {"a": 4.867, "c": 3.487}, "sites": [["Y", "1a", 0, 0, 0], ["Hg", "2d", "1/3", "2/3", 0.5]], "relaxed_in": "r²SCAN", "starting_structure": "a measured one from the Crystallography Open Database"}, "values": {"unscreened_plasma_energy_of_free_electrons_eV": 5.29, "least_unscreened_plasma_energy_over_polarisations_eV": 4.5, "polarisation_of_plasmon_and_onset": "along c", "lowest_plasmon_eV": 6.85, "interband_onset_eV": null, "reflectance_percent": {"450 nm": 44, "550 nm": 49, "633 nm": 55, "650 nm": 55}, "permittivity_at_633_nm": {"ε1": -3.5, "ε2": 18}, "dip_in_reflectance": {"wavelength_nm": 460, "reflectance_percent": 44}, "interband_ε2": {"0.5 eV": 18, "0.75 eV": 18, "1 eV": 20, "1.25 eV": 26, "1.5 eV": 21, "2 eV": 16, "3 eV": 14, "5 eV": 7.1}, "plasmonic_quality_−ε1/ε2_at_633_nm": 0.2, "colour_CIELAB": {"L*": 76, "a*": 3, "b*": 6, "C*": 6}, "sunlight_absorbed_by_an_opaque_piece_percent": 41, "daylight_through_a_10_nm_film_percent": 31, "width_of_hyperbolic_range_eV": 0.0, "absorption_of_a_small_sphere_in_water_um2_per_um3": {"400 to 700 nm": 18, "700 to 1350 nm": 6.3}, "mean_interband_ε2_from_800_to_2500_nm": 21}, "ground_state": {"method": "r²SCAN", "program": "dft", "energy_above_hull_meV_per_atom": 8, "magnetic_order": "ferromagnetic"}, "notes_on_the_results": {"notes": ["The free electrons' plasma energy is 5.29 eV (4.5 across c and 6.6 along c). The plasmon is given for light polarised along c, where the crystal conducts best. That polarisation's ε₁ first rises through zero at 2.24 eV, but with an ε₂ of 11 that is too damped to count as a plasmon. The lowest zero that is sharp, or has little loss, is the plasmon at 6.85 eV. By axis, the lowest plasmons are: none under 8 eV (a zero at 0.81 eV is too damped) across c and 6.85 eV (a zero at 2.24 eV is too damped) along c.", "Up to 8 eV, the mean ε₂ of the transitions between bands has a local peak of 27 at 1.3 eV. For light polarised along c, the ε₂ of the transitions between bands is already over 1 at 0.3 eV, the lowest energy that is looked at, so no onset is given. A clear window, in which it stays under 1 just above the plasmon, is looked for only where the plasmon lies under 5 eV.", "At 633 nm, by axis, ε is −4.4 + 21i across c and −1.9 + 11i along c. Depending on the polarisation, it reflects 59% across c and 47% along c, a contrast of 11 points by the unrounded values.", "Between 0.5 and 5 eV, a small sphere of it in water absorbs with its most prominent peak at 4.05 eV, where its cross-section for each volume is 53 μm² per μm³ and ε is −1.9 + 5.3i for the polarisation that absorbs most. By 5 eV that cross-section has risen further, to 69. The sphere's plasmon needs ε₁ near −3.5 and a small ε₂.", "From 6.86 eV to 8 eV, the highest that is looked at, ε₁ is negative for one polarisation and positive for another, and that is the widest of several such stretches. But to count as hyperbolic it has to be larger in size than ε₂ in both, and no such range is 0.05 eV wide. Within that stretch it comes nearest at 7.44 eV, where ε is −1.0 + 2.2i across c and 1.0 + 2.1i along c.", "The remaining notes are on the crystal's structure and ground state.", "Learned potentials relaxed some other structures of this formula and put them higher, and DFT didn't calculate them, so one may still be lower.", "DFT often gives a metal weak moments that the real one lacks, so this one's may not be real."]}, "run_times": {"this_property": ["r²SCAN single point with independent-particle optics (3 atoms, 3,724 k-points, 26 empty bands, spin-polarised): 11 min on 4 vCPUs (AMD EPYC)."]}}